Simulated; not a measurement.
{"material": "amorphous Ge₁₇Sb₈Te₇₅", "family": "selector and phase-change alloys", "design": {"base": "Te", "second": "Sb", "second_percent": 8, "third": "Ge", "third_percent": 17, "fourth": null, "fourth_percent": 0}, "nominal_atomic_percent": {"Ge": 17.0, "Sb": 8.0, "Te": 75.0}, "method": "One cell of this glass, which learned potentials quenched from the melt and DFT then relaxed. One cell's values scatter about the glass's. The melts were cooled under a load, which was chosen to bring six trial glasses near their measured densities. So fast a quench leaves more disorder than a real glass has, and the composition may really crystallise or unmix. VASP then calculated the cells in r²SCAN+rVV10 at one k-point, without spin. A cell counts as relaxed if no force is over 0.15 eV/Å. A learned potential proposes how the ions follow a strain or a field, and directions in which it slides are pinned. That can leave one cell's modulus a fifth too high. The moduli are Voigt's averages, an upper bound. Neighbours are counted within 0.4 Å of the sum of their covalent radii but not across four-membered rings, and their means are over the atoms. The mean bond length averages each kind of bond's median. The formation energy is from the elements' crystals and molecules, whose runs had their own cutoff and k-meshes, with no correction. The electrons' responses are plain r²SCAN's. The spectrum is of independent electrons on a finer mesh, with the empty bands raised by HSE06's shift. Tauc's line is fitted where α is 100,000 to 400,000 per cm. The index is at 1550 nm, from that spectrum alone. The index leaves out the defects' absorption, below the Tauc gap or under 0.25 eV in r²SCAN. A nearly gapless cell's index can be a fifth from the others'.", "check_against_measurements": {"summary": "Against measurements on chalcogenide films and glasses, this method's mean error, and its root-mean-square error in a change, were: density 3% low and 4% (32 cases, and 1 with no value); Young's modulus 14% low and 20% (32 cases); index 7% high and 11% (18 cases); dielectric constant κ 4% high and 24% (8 cases, and 2 with no value); Tauc gap 22% low and 29% (27 cases). Over amorphous materials of all sorts, they were 1% high and 2% for 50 bond lengths, and 1% high and 13% for 53 coordination numbers. Between like materials the Tauc gap did no better than predicting no change. There were too few cases to judge dielectric constant κ. No formation energy or thermal conductivity was compared.", "properties": {"density": {"bar": "met", "least_change_taken_as_resolved": "10%"}, "Young's modulus": {"bar": "missed, with an error in a change of 20%, against a bar of 13% and 44% for predicting no change", "least_change_taken_as_resolved": "22%"}, "refractive index": {"bar": "missed, with an error in a change of 11%, against a bar of 3.5% and 22% for predicting no change", "least_change_taken_as_resolved": "13%"}, "mean bond length": {"bar": "missed, with an error in a change of 2.7% among films, against a bar of 2% and 22% for predicting no change", "least_change_taken_as_resolved": "4%"}, "mean coordination number": {"bar": "missed, with an error in a change of 13% (15% among films), against a bar of 10% and 69% for predicting no change", "least_change_taken_as_resolved": "17%"}}, "failed": {"Tauc gap, between like materials": "an error in a change of 29%, against a bar of 9% and 24% for predicting no change"}}, "atoms_in_the_cell": {"Ge": 17, "Sb": 8, "Te": 75}, "density_g_per_cm3": 5.628, "youngs_modulus_gpa": 19.884, "mean_coordination": 2.58, "mean_bond_length_angstrom": 2.779, "formation_energy_ev_per_atom": 0.067, "refractive_index": 4.816, "tauc_gap_ev": 0.568, "bulk_modulus_gpa": 17.167, "shear_modulus_gpa": 7.607, "hse06_gap_between_levels_at_gamma_ev": 0.482, "failures": ["It gave no response to a field. Its gap in r²SCAN is under 0.25 eV, which is too narrow for a finite field."], "structure_from_the_learned_potential": {"cubic_cell_side_angstrom": 15.045, "positions_angstrom": {"Ge": [[5.969, 0.601, 0.395], [3.238, 11.652, 8.214], [1.26, 13.272, 4.704], [0.843, 13.801, 11.666], [10.052, 15.008, 6.122], [12.854, 1.321, 4.097], [11.86, 13.421, 11.52], [12.647, 5.072, 5.465], [10.785, 7.483, 2.779], [1.051, 2.787, 0.394], [10.945, 11.917, 5.336], [4.539, 4.272, 2.233], [4.932, 9.145, 3.508], [3.763, 1.037, 12.399], [9.586, 0.248, 13.495], [12.713, 8.711, 6.726], [14.99, 1.137, 12.553]], "Sb": [[6.812, 6.856, 1.225], [4.434, 2.976, 8.378], [12.615, 6.484, 14.295], [9.218, 8.863, 14.818], [4.864, 12.723, 11.323], [1.255, 8.295, 9.425], [7.833, 3.688, 5.957], [9.016, 14.74, 2.385]], "Te": [[1.478, 10.653, 1.855], [13.106, 2.236, 6.703], [5.793, 12.311, 8.47], [9.758, 6.792, 8.66], [1.643, 3.833, 8.911], [9.245, 0.689, 8.473], [8.498, 11.638, 13.906], [9.945, 2.022, 4.514], [2.093, 13.745, 7.131], [6.699, 5.866, 9.985], [9.769, 3.973, 8.22], [14.524, 12.513, 13.635], [0.353, 9.47, 13.654], [3.051, 9.876, 14.647], [2.302, 11.46, 10.728], [13.973, 10.693, 7.905], [12.945, 3.885, 2.92], [0.911, 2.15, 6.388], [0.662, 4.412, 3.411], [1.197, 6.164, 7.472], [13.303, 8.144, 2.305], [3.375, 0.341, 9.938], [4.943, 11.309, 4.979], [13.78, 4.376, 11.454], [7.064, 12.997, 1.167], [13.301, 2.848, 13.941], [9.74, 12.744, 9.849], [13.081, 10.094, 10.527], [8.79, 7.488, 12.267], [12.419, 13.914, 6.248], [4.11, 6.065, 0.393], [14.596, 11.375, 4.485], [7.397, 14.861, 11.924], [10.069, 6.002, 0.783], [14.159, 7.392, 4.87], [12.02, 9.289, 14.358], [4.035, 2.201, 5.718], [0.65, 0.668, 3.868], [2.663, 7.84, 3.482], [6.119, 2.226, 12.737], [5.216, 8.85, 9.999], [5.605, 5.509, 7.436], [3.227, 7.246, 11.158], [5.69, 9.765, 1.103], [6.765, 9.808, 6.687], [6.814, 7.77, 4.63], [10.331, 10.091, 10.513], [0.298, 6.803, 12.737], [7.08, 4.139, 2.568], [5.973, 10.178, 12.305], [12.558, 6.635, 8.323], [11.175, 5.732, 11.97], [3.154, 12.665, 2.867], [9.419, 9.814, 2.736], [3.553, 2.007, 1.55], [8.881, 1.859, 0.364], [3.558, 5.352, 4.477], [10.21, 6.175, 4.933], [1.963, 2.919, 12.813], [13.979, 13.82, 9.751], [0.172, 14.577, 0.341], [3.668, 14.065, 14.023], [11.746, 11.375, 2.892], [6.757, 1.242, 7.016], [2.816, 9.265, 7.253], [11.228, 1.034, 11.643], [14.058, 1.662, 10.063], [7.917, 3.376, 10.348], [6.305, 0.132, 3.152], [0.922, 5.466, 0.787], [6.635, 6.077, 13.542], [10.295, 9.633, 6.425], [10.72, 13.224, 14.704], [12.679, 0.569, 0.805], [8.583, 13.047, 5.197]]}}, "structure_relaxed_by_dft": {"cubic_cell_side_angstrom": 15.147, "positions_angstrom": {"Ge": [[6.413, 0.439, 0.412], [3.275, 11.759, 8.149], [1.222, 13.285, 4.76], [1.251, 13.888, 11.683], [10.137, 15.144, 6.203], [12.866, 1.283, 4.068], [12.441, 13.476, 11.661], [12.642, 5.032, 5.537], [10.82, 7.573, 2.889], [1.182, 2.801, 0.372], [11.117, 11.948, 5.366], [4.546, 4.318, 2.237], [4.924, 9.247, 3.446], [3.888, 1.08, 12.503], [9.755, 0.261, 13.547], [12.699, 8.735, 6.908], [0.213, 1.075, 12.685]], "Sb": [[6.828, 6.904, 1.154], [4.321, 3.145, 8.363], [12.834, 6.498, 14.326], [9.375, 8.656, 14.886], [5.122, 12.872, 11.256], [1.228, 8.47, 9.584], [7.898, 3.727, 5.947], [9.006, 14.646, 2.652]], "Te": [[1.32, 10.74, 1.862], [13.091, 2.137, 6.734], [5.794, 12.49, 8.386], [9.711, 6.785, 8.784], [1.552, 4.041, 8.95], [9.112, 0.748, 8.445], [8.499, 11.641, 14.229], [9.969, 2.012, 4.508], [2.17, 13.872, 7.108], [6.686, 5.945, 9.961], [9.744, 3.968, 8.3], [14.702, 12.665, 13.609], [0.256, 9.727, 13.277], [2.809, 10.007, 14.644], [2.528, 11.562, 10.754], [13.906, 10.737, 8.158], [13.016, 3.901, 3.006], [0.766, 2.151, 6.355], [0.632, 4.436, 3.549], [1.106, 6.365, 7.554], [13.332, 8.276, 2.516], [3.387, 0.383, 10.062], [4.935, 11.418, 4.929], [14.0, 4.246, 11.725], [7.084, 12.993, 1.256], [13.425, 2.555, 13.997], [10.052, 13.16, 10.343], [12.87, 10.238, 10.761], [8.942, 7.325, 12.314], [12.542, 14.084, 6.279], [4.152, 6.116, 0.377], [14.743, 11.37, 4.62], [7.612, 15.045, 11.984], [10.183, 5.997, 0.932], [14.163, 7.397, 5.048], [12.122, 9.281, 14.464], [3.952, 2.292, 5.717], [0.587, 0.614, 3.944], [2.656, 7.932, 3.532], [6.225, 2.258, 12.874], [5.205, 8.906, 9.944], [5.562, 5.577, 7.402], [3.246, 7.415, 11.295], [5.524, 9.789, 0.984], [6.769, 9.879, 6.679], [6.861, 7.91, 4.601], [10.095, 10.423, 10.83], [0.186, 6.922, 12.765], [7.113, 4.216, 2.53], [6.431, 10.341, 11.992], [12.513, 6.739, 8.574], [11.278, 5.527, 12.166], [3.062, 12.697, 2.848], [9.34, 9.857, 2.704], [3.538, 2.047, 1.545], [8.949, 1.786, 0.369], [3.558, 5.431, 4.491], [10.28, 6.239, 5.036], [2.121, 3.006, 12.926], [14.358, 13.943, 9.718], [0.442, 14.683, 0.258], [3.53, 14.048, 13.868], [11.458, 11.622, 2.742], [6.671, 1.315, 6.961], [2.766, 9.319, 7.34], [11.471, 0.971, 11.65], [14.328, 1.613, 10.212], [7.809, 3.393, 10.389], [6.353, 0.301, 3.164], [0.931, 5.423, 0.95], [6.617, 6.115, 13.615], [10.302, 9.712, 6.522], [10.785, 13.232, 14.637], [12.984, 0.277, 0.892], [8.697, 13.099, 5.359]]}}, "run_times": ["melt and quench on a learned NEP in LAMMPS, and an anneal on PET-MAD-S 1.6, 6 runs (100 atoms): 608 to 1,194 s each on 4 vCPUs (AMD EPYC, Intel Xeon).", "r²SCAN+rVV10 relaxation in VASP, 6 runs (100 atoms): 799 to 1,720 s each on 16 vCPUs (AMD EPYC).", "a step, with no result, 4 runs: 143 to 7,036 s each on 16 vCPUs (AMD EPYC, Intel Xeon).", "r²SCAN+rVV10 elastic constants in VASP, 6 runs (100 atoms): 1,136 to 2,109 s each on 16 vCPUs (AMD EPYC, Intel Xeon).", "HSE06 levels in VASP, 4 runs (100 atoms): 176 to 264 s each on 16 vCPUs (AMD EPYC).", "r²SCAN optical spectrum in VASP, 4 runs (100 atoms): 516 to 1,547 s each on 16 vCPUs (AMD EPYC)."]}